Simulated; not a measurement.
{"formula": "BiMnO3", "space_group": "Pnma", "property": "relaxed structure and formation energy", "method": {"name": "r²SCAN+U (U = 1.7 eV on Mn)", "program": "dft", "known_error": "On oxides and halides with a U in our tests, it missed measured formation enthalpies by 0.03 eV per atom and volumes by 1% on average. Its competing phases and elements may have used any of our builds. Put on one zero, their energies agreed within 0.13 meV per atom in nine of ten, but about one magnetic run in fifty ended in another state."}, "notes": ["The values with spin–orbit coupling rest on a further run, with no atom moved and the spins started along c. All the others leave it out. In our tests on four compounds of Pb, formation energies lay 0.12 eV per atom below measured enthalpies on average without the coupling, and 0.03 below with it.", "The hull is built from a list of measured and predicted phases of these elements, in the same method. Most of those were relaxed by a learned potential and then loosely by DFT, which in a few left the potential's cell as it was.", "The energies of the metals with a U, and of O₂, F₂ and Cl₂, each have a shift that is fitted to measured formation enthalpies.", "A label such as O1 counts that element's sites, in the structure's order.", "The formation energy is relative to rhombohedral Bi, Mn's fitted energy and O₂'s fitted energy.", "In our tests on oxides, the gap in r²SCAN with a U missed measured ones by 0.5 eV on average, and was about as often too wide as too narrow.", "r²SCAN+U can choose the wrong magnetic order, or give one to a crystal that really has none."], "caution": "Some of these results are doubtful; see the notes after them.", "values": {"formation_energy_eV_per_atom": -1.676, "energy_above_hull_meV_per_atom": 30, "band_gap_eV": 0.45, "gap_is_direct": false, "least_direct_gap_eV": 0.5, "density_g_per_cm3": 8.5, "volume_Å3_per_atom": 12.18, "magnetic_order": "ferromagnetic", "kind_of_order_is_decided_in_this_method": true, "net_moment_μB_per_formula_unit": 4.0, "formation_energy_with_spin_orbit_eV_per_atom": -1.576, "band_gap_with_spin_orbit_eV": 0.44, "dimensions_of_bonding": 3, "is_polar": false, "nearest_neighbours_Å": {"Mn–O": 1.93, "Bi–O": 2.31}, "neighbours": {"Bi": "8 O at 2.31 to 2.66 Å", "Mn": "6 O (2 at 1.93, 2 at 1.98 and 2 at 2.24 Å) [MnO₆ octahedron, uneven bonds, angles 86 to 94°]", "O1": "2 Mn at 1.98 Å (147° apart) and 2 Bi at 2.31 and 2.45 Å", "O2": "2 Mn at 1.93 and 2.24 Å and 3 Bi (1 at 2.39, 1 at 2.60 and 1 at 2.66 Å)"}, "shortest_distances_of_other_pairs_Å": {"Bi–Mn": 3.18, "Mn–Mn": 3.8, "Bi–Bi": 3.88}, "lowest_mixture_of_other_formulas": [{"formula": "Bi2O3", "space_group": "P2_1/c", "share_of_atoms": 0.4, "formation_energy_eV_per_atom": -1.373, "structure_is_from": "the Materials Project"}, {"formula": "BiMn2O5", "space_group": "Pbam", "share_of_atoms": 0.32, "formation_energy_eV_per_atom": -1.814, "structure_is_from": "the Materials Project"}, {"formula": "Mn3O4", "space_group": "I4_1/amd", "share_of_atoms": 0.28, "formation_energy_eV_per_atom": -2.061}], "energy_above_that_mixture_meV_per_atom": 30}, "measured": ["Measured on BiMnO3 (monoclinic distorted perovskite, C2/c): band gap 0.9 eV (powder, soft X-ray emission and absorption).", "Measured on BiMnO3 (perovskite): density 8.43 g/cm³ (from unit-cell volume).", "Measured on BiMnO3 (monoclinic distorted perovskite, C2/c): saturation moment per atom 0.72 μB (ceramic, 5 K, magnetometry).", "Measured on BiMnO3 (monoclinic distorted perovskite, C2/c): saturation moment per atom 0.784 μB (magnetization).", "Measured on BiMnO3 (perovskite): saturation moment per atom 0.72 μB."], "structure": {"cell": {"a": 5.916, "b": 7.593, "c": 5.423}, "sites": [["Bi", "4c", 0.0678, 0.25, 0.4907], ["Mn", "4a", 0, 0, 0], ["O", "4c", 0.4708, 0.25, 0.597], ["O", "8d", 0.1776, 0.5435, 0.7083]], "relaxed_in": "r²SCAN+U (U = 1.7 eV on Mn)", "before_relaxation": {"source": "a calculated one from the Materials Project", "space_group": "Pnma", "cell": {"a": 5.737, "b": 7.757, "c": 5.603}, "sites": [["Bi", "4c", 0.0446, 0.25, 0.4936], ["Mn", "4a", 0, 0, 0], ["O", "4c", 0.4651, 0.25, 0.6041], ["O", "8d", 0.2113, 0.5487, 0.675]]}}, "notes_on_the_results": {"notes": ["A learned potential took the first steps in at least one of the crystal's relaxations, and DFT finished the one that gave this structure. The crystal may be unstable against a distortion of lower symmetry.", "Through its 8 O, Bi shares faces with 2 Mn, edges with 4 Bi and 4 Mn, and corners with 6 Bi and 2 Mn. Through its 6 O, Mn shares faces with 2 Bi, edges with 4 Bi, and corners with 2 Bi and 6 Mn (Mn–O–Mn 147 to 148°).", "Another structure of this formula, one from the Materials Project in space group C2/c, lies 9 meV per atom below the crystal. That structure has a formation energy of −1.685 eV per atom and 12.3 Å³ per atom, and is listed with 20 atoms in its primitive cell. On its own mesh of k-points, that structure's gap is 0.3 eV in r²SCAN+U (a full calculation may find another magnetic order, and a gap that differs by about 1 eV).", "The relaxed crystal is itself among the listed phases.", "The gap depends on the magnetic order: on the k-points of the final runs in r²SCAN+U, an order with opposed spins at +6.2 meV per Mn has a gap about 0.5 eV wider than the given order's.", "Occupations of the d shells' natural orbitals, out of 1 for each spin, with U = 1.7 eV on Mn: Mn, majority 1.00 × 2, 0.99, 0.96, 0.52 and minority 0.23, 0.14, 0.09, 0.07, 0.06.", "The electrons with a U may settle in several states, and this is the lowest that a search found in this cell.", "The band gap is indirect, from a point near k = (0.25, 0, 0.04) to Γ. At their nearest, the two edges' k-points lie 0.27 Å⁻¹ apart. Both edges of the gap belong to the majority spin. The least direct gap within one spin lies at a point near k = (0.2, 0, 0.08). Here k is in the reciprocal axes of the conventional cell.", "Spin–orbit coupling changes the gap by at most a third, and on average narrows the direct gaps by under a third of the least one, so the bands are taken not to be inverted by it.", "The search for the ground state also went on from the structure and moments of another calculation of this crystal, which had ended lower than its usual starts, and whose times aren't counted here. That calculation began from its own structure, in space group Pnma, which may have been a measured one."]}, "run_times": {"relaxation_and_ground_state": ["r²SCAN+U single point, 9 runs (20 atoms, spin-polarised): from 11 s (24 k-points, light settings) to 22 s (90 k-points, light settings) on 4 vCPUs (AMD EPYC), summing to 2.7 min.", "r²SCAN+U single point, 35 runs (spin-polarised): from 5 s (20 atoms, 24 k-points, light settings) to 46 s (40 atoms, 80 k-points) on 16 vCPUs, summing to 10 min.", "r²SCAN+U search for the lowest filling of the orbitals, 2 runs (20 atoms, 18 k-points, spin-polarised, light settings): 15 to 17 s each on 4 vCPUs (AMD EPYC).", "r²SCAN+U search for the lowest filling of the orbitals (20 atoms, 12 k-points, spin-polarised, light settings): 4 s on 16 vCPUs (Intel Xeon).", "r²SCAN+U relaxation, 5 runs (spin-polarised): from 11 s (20 atoms, 36 k-points, 7 steps) to 2.8 min (40 atoms, 40 k-points, 6 steps) on 16 vCPUs, summing to 5.0 min.", "r²SCAN+U single point with band energies, 4 runs (20 atoms, spin-polarised): from 17 s (54 k-points, bands at 19 k-points) to 4.9 min (160 k-points, bands at 30 k-points) on 16 vCPUs (Intel Xeon), summing to 6.0 min.", "r²SCAN+U+SOC single point with band energies, 2 runs (20 atoms, 54 k-points): 3.5 min (bands at 19 k-points) and 15 min (with a search for the band edges over many further k-points) on 16 vCPUs (Intel Xeon).", "Together these used 11 vCPU-hours."]}}